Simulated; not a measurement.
{"formula": "CaLa3Rh", "space_group": "Pm-3m", "property": "optical response and colour of a metal", "method": {"name": "r²SCAN", "program": "our DFT code", "known_error": "In our tests on 21 metals, its reflectance near 633 nm missed the measured one by 4 percentage points in the median, but by 19 to 28 in copper, TiN and AuAl₂, and in an earlier test by 38 in VN."}, "notes": ["The spectrum is that of independent particles, without local fields or spin–orbit coupling. The free electrons' damping isn't calculated, but taken as 0.1 eV. The transitions between bands are smeared by 0.1 eV, and their lifetimes, which would smooth peaks and dips, are left out.", "A reflectance is a flat surface's at normal incidence, and the colour is that of its mirror reflection in daylight. They and ε are means over polarisations. The film is free-standing and has that mean ε, and the sunlight is AM1.5G. The sphere is far smaller than the wavelength, and a value for a range is a mean over photon energy. The dip is the lowest clear local minimum from 390 to 750 nm, and its place is only rough.", "r²SCAN misplaces the f levels of La, so the transitions from or to them are unreliable.", "The lowest plasmon is taken as the first energy at which ε₁ rises through zero with an ε₂ under 2, or under 5 if that zero is sharp. The strongest peak of energy loss can lie far higher. Over 8 eV ε₁ often grazes zero, so the plasmon can be many eV wide, and another zero could have counted. Its energy hasn't been tested against measurement."], "values": {"unscreened_plasma_energy_of_free_electrons_eV": 3.0, "lowest_plasmon_eV": 9.81, "interband_onset_eV": null, "reflectance_percent": {"450 nm": 50, "550 nm": 52, "633 nm": 55, "650 nm": 56}, "permittivity_at_633_nm": {"ε1": -4.3, "ε2": 14}, "dip_in_reflectance": {"wavelength_nm": 390, "reflectance_percent": 38}, "interband_ε2": {"0.5 eV": 70, "0.75 eV": 55, "1 eV": 25, "1.25 eV": 22, "1.5 eV": 15, "2 eV": 14, "3 eV": 6.7, "5 eV": 3.8}, "plasmonic_quality_−ε1/ε2_at_633_nm": 0.3, "colour_CIELAB": {"L*": 78, "a*": 1, "b*": 2, "C*": 2}, "sunlight_absorbed_by_an_opaque_piece_percent": 41, "daylight_through_a_10_nm_film_percent": 33, "absorption_of_a_small_sphere_in_water_um2_per_um3": {"400 to 700 nm": 26, "700 to 1350 nm": 7.3}, "mean_interband_ε2_from_800_to_2500_nm": 35}, "structure": {"cell": {"a": 5.714}, "sites": [["Ca", "1a", 0, 0, 0], ["La", "3c", 0, 0.5, 0.5], ["Rh", "1b", 0.5, 0.5, 0.5]], "relaxed_in": "r²SCAN", "starting_structure": "a calculated one from the Alexandria database"}, "ground_state": {"method": "r²SCAN", "program": "our DFT code", "energy_above_hull_meV_per_atom": 78, "magnetic_order": "none"}, "repeats": [{"of": "a metal's optical spectrum", "report": ["Where the record gives no value, any figure that this repeat has for it isn't a value either.", "Optical spectrum by independent particles, in VASP with r²SCAN, on the structure that r²SCAN relaxed in our DFT code, without local fields or spin–orbit coupling. It takes from our DFT code what the highest bands add to ε₁. The free electrons' damping isn't calculated, but taken as 0.1 eV. VASP smears the transitions by 0.17 eV, against 0.1 in our DFT code, so more of the lowest ones' absorption can show at 0.5 eV.", "The free electrons' plasma energy is 2.96 eV. With the other transitions, the lowest plasmon lies at 9.80 eV, where the mean ε₁ rises through zero and ε₂, with the free electrons' part, is 0.42.", "The transitions between bands give a mean ε₂ of 71 at 0.5 eV, 29 at 1 eV, 14 at 2 eV, 7.0 at 3 eV and 3.8 at 5 eV. Up to 8 eV, it has a peak of 9.2 at 3.5 eV. It is already over 1 at 0.3 eV, the lowest energy that is looked at, so no onset is given. A clear window, in which it stays under 1 just above the plasmon, is looked for only where the plasmon lies under 5 eV.", "At 633 nm (1.96 eV) the mean ε is −4.1 + 14i, so that −ε₁/ε₂ is 0.29, and a flat surface reflects 55%, as a mean over polarisations.", "It reflects 50% at 450 nm, 52% at 550 nm and 55% at 650 nm. In daylight that is a lightness L* of 78, with a* = 0 (red is positive and green negative) and b* = 2 (yellow is positive and blue negative), for a chroma of 2.", "An opaque piece absorbs 41% of sunlight (AM1.5G), and a free film 10 nm thick would pass 33% of daylight.", "A sphere of it in water, far smaller than the wavelength, has a cross-section for absorption, in μm² for each μm³, of 26 from 400 to 700 nm and 7.2 from 700 to 1350 nm, as means over photon energy. Between 0.5 and 5 eV its most prominent peak is at 3.02 eV, where it is 44 and ε is −1.9 + 7.0i. By 5 eV it has risen further, to 124. The sphere's plasmon needs ε₁ near −3.5 and a small ε₂.", "From 800 to 2500 nm the transitions between bands give a mean ε₂ of 35. Within that range their ε₂ is 71 at 0.5 eV, 51 at 0.75 eV, 29 at 1 eV, 22 at 1.25 eV and 16 at 1.5 eV.", "These values are from the mean of the spectra on several k-meshes, whose plasma energies are 2.9, 3.0 and 3.0 eV."]}], "notes_on_the_results": {"notes": ["With the transitions between bands, the lowest plasmon lies at 9.81 eV, where the mean ε₁ rises through zero and ε₂, with the free electrons' part, is 0.40.", "Up to 8 eV, the mean ε₂ of the transitions between bands has a local peak of 9.4 at 3.6 eV. It is already over 1 at 0.3 eV, the lowest energy that is looked at, so no onset is given. A clear window, in which it stays under 1 just above the plasmon, is looked for only where the plasmon lies under 5 eV.", "Between 0.5 and 5 eV, a small sphere of it in water absorbs with its most prominent peak at 3.00 eV, where its cross-section for each volume is 46 μm² per μm³ and ε is −2.1 + 6.7i. By 5 eV that cross-section has risen further, to 123. The sphere's plasmon needs ε₁ near −3.5 and a small ε₂."]}, "run_times": {"this_property": ["Our DFT code, r²SCAN single point with independent-particle optics (5 atoms, 500 k-points, 129 bands, k·p interpolation between the k-points): 34 s on 4 vCPUs (AMD EPYC)."]}}